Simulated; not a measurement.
{"formula": "TiTeSe4", "space_group": "C2/m", "property": "one free layer's structure and bands, and the energy to peel it off the crystal", "method": {"name": "r²SCAN+rVV10, with HSE06 for the gap that is marked so", "program": "dft", "known_error": "In our tests its exfoliation energies lay within the wide scatter of measurements for three crystals and 35% under the one measurement for a fourth, the gaps of 11 monolayers were on average a fifth narrower than tunnelling spectra give on a substrate (which itself narrows them), and the ionisation energies of three dichalcogenides were within 0.15 eV of the usual values on a substrate, so that with the narrow gaps their affinities came out 0.4 to 0.6 eV too large, while wide-gap BN's ionisation energy was 1.5 eV too small. Those tests were all without HSE06."}, "notes": ["X lies along the layer's a, and Y along its b.", "The layer's other figures leave out spin–orbit coupling.", "The shortest contact between the crystal's layers is Se–Se.", "The layer was relaxed with about 14 Å of vacuum between its images, keeping its symmetry, and wasn't tested for distortions or unstable vibrations. Its cell is converged to about 0.3% by its stress, with any steps made between relaxations in fixed cells.", "The space group and the ground state are the bulk crystal's, as are the sizes of the errors in the later notes, though their warnings about the method hold for the layer too."], "caution": "Some of these results are doubtful; see the notes after them.", "values": {"exfoliation_energy_meV_per_Å2": 17.7, "exfoliation_energy_meV_per_atom": 74, "exfoliation_energy_from_a_better_stacking_meV_per_Å2": 19.1, "layer_band_gap_eV": 0.38, "layer_gap_is_direct": null, "layer_least_direct_gap_eV": 0.43, "layer_least_direct_gap_at": "Y", "layer_band_gap_hse06_eV": 0.69, "layer_band_gap_with_spin_orbit_eV": 0.33, "layer_ionisation_energy_eV": 5.43, "layer_electron_affinity_eV": 5.05, "layer_magnetic_order": "none", "layer_thickness_between_outermost_nuclei_Å": 3.14, "layer_strain_when_freed_percent": 0.0, "layer_spacing_in_the_crystal_Å": 6.17, "shortest_contact_between_layers_Å": 3.73}, "structure": {"free_layer": {"layer_group_in_its_standard_setting": "p2/m11", "cell": {"a": 3.731, "b": 6.668, "gamma": 90.0}, "columns": ["element", "x", "y", "height_Å"], "atoms": [["Ti", 0.0, 0.0, 0.0], ["Te", 0.5, 0.5, 0.0], ["Se", 0.0, 0.6943, -1.568], ["Se", 0.5, 0.1529, -1.484], ["Se", 0.5, 0.8471, 1.484], ["Se", 0.0, 0.3057, 1.568]], "relaxed_in": "r²SCAN+rVV10"}, "bulk_crystal": {"cell": {"a": 12.516, "b": 3.731, "c": 6.668, "beta": 99.5}, "sites": [["Ti", "2a", 0, 0, 0], ["Te", "2d", 0, 0.5, 0.5], ["Se", "4i", 0.1273, 0, 0.3449], ["Se", "4i", 0.3795, 0, 0.1154]], "relaxed_in": "r²SCAN+rVV10", "starting_structure": "a calculated one from the Open Quantum Materials Database"}}, "ground_state": {"method": "r²SCAN+rVV10", "program": "dft", "energy_above_hull_meV_per_atom": 32, "magnetic_order": "none"}, "notes_on_the_results": {"notes": ["By an estimate from runs of rigid layers, the crystal would gain 1.3 meV/Å² by sliding its layers to another stacking.", "The layer's gap comes out indirect, with its valence top at Y and its conduction bottom at X, but by under 0.1 eV, too little for the method to settle.", "In HSE06, by the DFT code, at the same positions and without spin–orbit coupling, the layer's gap is 0.69 eV, indirect by 0.14 eV. The crystal's gap in HSE06 is 0.50 eV.", "In the DFT code's r²SCAN+rVV10, the layer's gap is 0.33 eV with spin–orbit coupling and 0.38 eV without. The gaps alone don't show whether it has inverted the bands.", "The remaining notes are on the crystal's structure and ground state.", "The crystal's relaxation began in space group P-1 with 6 atoms in the primitive cell, and ended within 0.03 Å of the higher symmetry of space group C2/m.", "Another structure of this formula, one built by analogy in space group P2/m, lies 6 meV per atom below the crystal.", "In r²SCAN+rVV10, a gap as narrow as this crystal's is often half the real one, or less."]}, "run_times": {"this_property": ["r²SCAN+rVV10 single point, 11 runs (6 atoms): from 9 s (30 k-points) to 22 s (270 k-points) on 4 vCPUs (AMD EPYC), summing to 2.9 min.", "r²SCAN+rVV10 single point (6 atoms, 270 k-points): 10 s on 16 vCPUs (AMD EPYC).", "r²SCAN+rVV10 relaxation in a fixed cell, 3 runs (6 atoms, 45 k-points, cell with vacuum): from 7 s (5 steps) to 8 s (4 steps) on 16 vCPUs (AMD EPYC), summing to 23 s.", "r²SCAN+rVV10 single point with band energies, 2 runs (6 atoms, 45 k-points, bands at 84 k-points, cell with vacuum): 9 s each on 16 vCPUs (AMD EPYC).", "r²SCAN+rVV10 single point with band energies, 6 runs (6 atoms, 45 k-points, cell with vacuum): from 11 s (bands at 8 k-points) to 16 s (bands at 15 k-points) on 4 vCPUs (AMD EPYC), summing to 78 s.", "HSE06 single point with band energies (6 atoms, 32 k-points, bands at 3 k-points, cell with vacuum): 22 s on 32 vCPUs (AMD EPYC).", "HSE06 single point with band energies, 2 runs (6 atoms, 96 k-points): 19 s (bands at 5 k-points) and 20 s (bands at 4 k-points) on 16 vCPUs (AMD EPYC).", "HSE06 single point (6 atoms, 32 k-points, cell with vacuum): 14 s on 32 vCPUs (AMD EPYC).", "HSE06 single point (6 atoms, 96 k-points): 14 s on 16 vCPUs (AMD EPYC).", "r²SCAN+rVV10+SOC single point with band energies, 2 runs (6 atoms, 30 k-points): 13 s (bands at 12 k-points) and 16 s (with a search for the band edges over many further k-points) on 16 vCPUs (AMD EPYC).", "Together these used 72 vCPU-minutes."]}}